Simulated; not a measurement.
{"formula": "HfMnFe", "space_group": "Imma", "property": "Bader charges", "method": {"name": "r²SCAN, with Bader's analysis of the density", "program": "our DFT code", "known_error": "In our tests on over 100 crystals, our DFT code's and VASP's mean charges of an element differed by 0.01 e in the median, and by about 0.3 e at most, in perchlorates, where our DFT code's match a calculation with all the electrons."}, "notes": ["A Bader charge is not an oxidation state: in a salt it's usually smaller, and in an alloy it also counts how the atoms share the space.", "Our own script averages the atoms' charges, and gives any maximum of the density on a bond between two like atoms of a non-metal or metalloid to those atoms.", "Electrons between the atoms, as in an electride, count as an atom's unless the density has a maximum there.", "The values leave out spin–orbit coupling.", "The remaining notes are on the crystal's structure and ground state.", "r²SCAN puts the magnetic metals Cr, Fe and Co too low in energy beside many of their compounds, so one that has been made can seem unstable, most of all where that element is among its competing phases.", "r²SCAN can give a metal moments that are too large, or that the real one lacks, and can choose the wrong order."], "structure": {"cell": {"a": 5.094, "b": 4.915, "c": 7.004}, "sites": [["Hf", "4e", 0, 0.25, 0.6263], ["Mn", "4c", 0.25, 0.25, 0.25], ["Fe", "4a", 0, 0, 0]], "relaxed_in": "r²SCAN", "starting_structure": "a calculated one from the Alexandria database"}, "values": {"mean_charges_e": {"Hf": 1.26, "Mn": -0.47, "Fe": -0.79}, "mean_basin_volumes_Å3": {"Hf": 14.6, "Mn": 14.3, "Fe": 14.9}}, "ground_state": {"method": "r²SCAN", "program": "our DFT code", "energy_above_hull_meV_per_atom": 59, "magnetic_order": "ferrimagnetic"}, "run_times": {"this_property": ["Our DFT code, r²SCAN single point with Bader charges (6 atoms, 10×10×10 k-mesh, spin-polarised): 97 s on 4 vCPUs (AMD EPYC)."]}}